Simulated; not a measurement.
{"formula": "Zn3In2S6", "space_group": "P3m1", "property": "relaxed structure and ground state", "method": {"name": "PBEsol", "program": "VASP 6.6.1", "in_general": "The crystal is relaxed with density functional theory in VASP, a plane-wave PAW code, using PBEsol, a GGA functional, with spin. DFT starts from a learned potential's guess (PET-MAD or PET-OMat) where that lies near the starting structure, and from the starting structure too where the guess goes far. A few collinear magnetic orders are tried wherever a moment survives, and the relaxation keeps the starting symmetry unless such an order lowers it. All this is at 0 K, for perfectly ordered crystals, without zero-point energy, spin–orbit coupling, a Hubbard U or long-range dispersion forces. VASP gives the energies, forces and stresses, and our own optimiser moves the atoms and the cell, with the stress corrected for the finite cutoff."}, "structure": {"cell": {"a": 3.848, "c": 18.105}, "sites": [["Zn", "1a", 0, 0, 0], ["Zn", "1a", 0, 0, 0.422], ["Zn", "1b", "1/3", "2/3", 0.5896], ["In", "1b", "1/3", "2/3", 0.1845], ["In", "1c", "2/3", "1/3", 0.7957], ["S", "1a", 0, 0, 0.2419], ["S", "1a", 0, 0, 0.5553], ["S", "1a", 0, 0, 0.8759], ["S", "1b", "1/3", "2/3", 0.0454], ["S", "1b", "1/3", "2/3", 0.3838], ["S", "1b", "1/3", "2/3", 0.7227]], "relaxed_in": "PBEsol", "starting_structure": "a calculated one from the Materials Project", "before_relaxation": {"space_group": "P3m1", "cell": {"a": 3.906, "c": 18.784}, "sites": [["Zn", "1a", 0, 0, 0], ["Zn", "1a", 0, 0, 0.4266], ["Zn", "1b", "1/3", "2/3", 0.5981], ["In", "1b", "1/3", "2/3", 0.1764], ["In", "1c", "2/3", "1/3", 0.8028], ["S", "1a", 0, 0, 0.2313], ["S", "1a", 0, 0, 0.5636], ["S", "1a", 0, 0, 0.8804], ["S", "1b", "1/3", "2/3", 0.0429], ["S", "1b", "1/3", "2/3", 0.3894], ["S", "1b", "1/3", "2/3", 0.7323]]}}, "values": {"volume_Å3_per_atom": 21.11, "density_g_per_cm3": 4.42, "formation_energy_eV_per_atom": -0.648, "band_gap_eV": 0.11, "least_direct_gap_eV": 0.11, "magnetic_order": "none"}, "notes_on_the_results": {"notes": ["Relaxed Zn₃In₂S₆: space group P3m1, 11 atoms in the primitive cell, 21.11 Å³ per atom, 4.42 g/cm³", "Neighbours: Zn1, Zn2 and Zn3 have 4 S at 2.25 to 2.41 Å [ZnS₄ tetrahedron, angles 106 to 113°]. In1 has 4 S (3 at 2.45 and 1 at 2.52 Å) [InS₄ tetrahedron, angles 103 to 115°]. In2 has 6 S (3 at 2.58 and 3 at 2.65 Å) [InS₆ octahedron, angles 85 to 96°]. S1 has 3 In at 2.45 Å. S2 has 4 Zn (3 at 2.31 and 1 at 2.41 Å). S3 and S6 have 1 Zn at 2.25 to 2.41 Å and 3 In at 2.58 to 2.65 Å. S4 has 3 Zn at 2.37 Å and 1 In at 2.52 Å. S5 has 3 Zn at 2.33 Å. The shortest Zn–Zn distance is 3.76 Å and In–In 3.85 Å.", "The strongest bonds, judged by their lengths, form layers, and the shortest contact between those is Zn–S at 3.26 Å.", "DFT ends in this structure both from the starting structure and from a learned potential's guess.", "Formation energy: −0.648 eV per atom, from hcp Zn (space group P6_3/mmc), tetragonal In (space group I4/mmm) and orthorhombic S₈ (space group Fddd).", "Magnetism: no moments survive from a start with parallel spins.", "Band gap (PBEsol): 0.11 eV, direct, at Γ."]}, "run_times": {"this_calculation": ["VASP, PBEsol single point, 4 runs (11 atoms): from 31 s to 49 s (both of those: 128 k-points) on 16 vCPUs, summing to 2.6 min.", "The learned potential PET-OMat, finite-difference Hessian to precondition DFT's relaxation, 3 runs (11 atoms): 7 to 9 s each on 4 vCPUs (AMD EPYC), summing to 24 s.", "VASP, PBEsol relaxation, 3 runs (11 atoms): from 1.9 min (144 k-points, 3 steps) to 2.0 min (144 k-points, 4 steps) on 16 vCPUs, summing to 5.8 min.", "VASP, PBEsol single point with band energies (11 atoms, 144 k-points, bands at 90 k-points): 2.2 min on 16 vCPUs (Intel Xeon).", "Together these used 2.9 vCPU-hours."]}}